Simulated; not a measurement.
{"formula": "YTaCo", "space_group": "P4/nmm", "property": "relaxed structure and formation energy", "method": {"name": "r²SCAN", "program": "dft", "known_error": "On alloys and other crystals with few anions or none in our tests, it missed measured formation enthalpies by 0.05 eV per atom and volumes by 1.5% on average. Its competing phases and elements may have used any of our builds. Put on one zero, their energies agreed within 0.13 meV per atom in nine of ten, but about one magnetic run in fifty ended in another state."}, "notes": ["A learned potential took the relaxation's first steps, and DFT finished it. No distortion of lower symmetry was looked for, except any that an order of spins or orbitals brings, so the crystal may be unstable against one.", "The values with spin–orbit coupling rest on a further run, with no atom moved. All the others leave it out.", "The hull is built from a list of measured and predicted phases of these elements, in the same method. Most of those were relaxed by a learned potential and then loosely by DFT, which in a few left the potential's cell as it was.", "In our tests the cohesive energies of 22 transition metals missed by 0.4 eV per atom on average, and a compound carries its elements' errors in proportion.", "The states at the Fermi level are averaged over about 0.1 eV.", "The formation energy is relative to hcp Y (ferromagnetic in r²SCAN, unlike the real metal; the moments lower that metal by about 40 meV per Y atom), bcc Ta and ferromagnetic fcc Co (lower in r²SCAN than its usual form).", "Our list of phases has no other structure of this formula, so none was compared.", "r²SCAN puts the magnetic metals Cr, Fe and Co too low in energy beside many of their compounds, so one that has been made can seem unstable, most of all where that element is among its competing phases. In our tests, the formation energies of CoSb, Co₂P, Zr₂Co, HfCo₂, FeGe, FeSi and Cr₃Si lay about 0.1 to 0.2 eV per atom above measured ones, but those of Pt's alloys with Cr or Fe (CrPt₃, FePt, FePt₃ and Fe₃Pt) lay about as far below."], "structure": {"origin_choice": 2, "cell": {"a": 4.357, "c": 6.262}, "sites": [["Y", "2c", 0.25, 0.25, 0.3749], ["Ta", "2a", 0.75, 0.25, 0], ["Co", "2c", 0.25, 0.25, 0.8182]], "relaxed_in": "r²SCAN", "before_relaxation": {"source": "a calculated one from the Alexandria database", "space_group": "P4/nmm", "origin_choice": 2, "cell": {"a": 4.378, "c": 6.311}, "sites": [["Y", "2c", 0.25, 0.25, 0.3738], ["Ta", "2a", 0.75, 0.25, 0], ["Co", "2c", 0.25, 0.25, 0.8161]]}}, "values": {"formation_energy_eV_per_atom": -0.093, "energy_above_hull_meV_per_atom": 45, "cohesive_energy_eV_per_atom": 5.69, "band_gap_eV": 0.0, "states_at_fermi_level_per_eV_per_atom": 0.82, "unenhanced_sommerfeld_coefficient_mJ_per_K2_per_mol_of_atoms": 1.92, "density_g_per_cm3": 9.19, "volume_Å3_per_atom": 19.81, "magnetic_order": "none", "formation_energy_with_spin_orbit_eV_per_atom": -0.099, "band_gap_with_spin_orbit_eV": 0.0, "states_at_fermi_level_with_spin_orbit_per_eV_per_atom": 0.82, "dimensions_of_bonding": 3, "is_polar": false, "nearest_neighbours_Å": {"Ta–Co": 2.46, "Y–Co": 2.78}, "neighbours": {"Y": "5 Co (1 at 2.78 and 4 at 3.31 Å), 4 Ta at 3.20 Å and 4 Y at 3.46 Å", "Ta": "4 Co at 2.46 Å, 4 Ta at 3.08 Å and 4 Y at 3.20 Å", "Co": "4 Ta at 2.46 Å and 5 Y (1 at 2.78 and 4 at 3.31 Å)"}, "shortest_distances_of_other_pairs_Å": {"Co–Co": 3.83}, "lowest_mixture_of_other_formulas": [{"formula": "TaCo", "space_group": "Pm-3m", "share_of_atoms": 0.667, "formation_energy_eV_per_atom": -0.207, "structure_is_from": "the Materials Project"}, {"formula": "Y", "share_of_atoms": 0.333}], "energy_above_that_mixture_meV_per_atom": 45}, "notes_on_the_results": {"notes": ["No lower state came from starting with parallel or opposed spins. The first, coarse run had moments, which died in the relaxation."]}, "run_times": {"relaxation_and_ground_state": ["The learned potential PET-OMat, first guess at the structure, which DFT may not use (6 atoms): 9 s on 4 vCPUs (AMD EPYC).", "r²SCAN single point, 11 runs: from 6 s (6 atoms, 392 k-points, light settings) to 24 s (12 atoms, 196 k-points, spin-polarised, light settings) on 4 vCPUs (AMD EPYC), summing to 2.3 min.", "r²SCAN single point, 2 runs (12 atoms, spin-polarised, light settings): 13 s (200 k-points) and 18 s (250 k-points) on 16 vCPUs (AMD EPYC).", "r²SCAN relaxation (6 atoms, 288 k-points, spin-polarised, 5 steps): 18 s on 16 vCPUs (AMD EPYC).", "r²SCAN single point with band energies (6 atoms, 392 k-points, bands at 186 k-points): 13 s on 4 vCPUs (AMD EPYC).", "r²SCAN single point with density of states (6 atoms, 245 k-points, 1,960-point k-mesh for the density of states): 10 s on 4 vCPUs (AMD EPYC).", "r²SCAN+SOC single point with density of states (6 atoms, 245 k-points, 1,960-point k-mesh for the density of states): 16 s on 16 vCPUs (AMD EPYC).", "Together these used 29 vCPU-minutes."]}}